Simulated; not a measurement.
{"formula": "EuCuGa3", "space_group": "I4mm", "property": "magnetic moments under pressure", "method": {"name": "r²SCAN, from cells of slightly less and more volume with the shape and atoms relaxed, at 0 K", "program": "dft", "known_error": "In our tests of r²SCAN on three strongly magnetic metals, the net moment's fall with pressure was within 12% of the measured one in two of them, but three times too small in YFe₂, and in 29 crystals whose d ln m/d ln V was 1 or more, another meta-GGA found no magnetic order in half, and typically differed by a factor of two in the rest."}, "notes": ["The remaining notes are on the crystal's structure and ground state.", "r²SCAN puts Eu's filled 4f levels too high, which narrows the gap of a compound of divalent Eu or closes it, and its volume can be 5% too small.", "r²SCAN can choose the wrong magnetic order in a metal."], "values": {"log_moment_slope_with_log_volume": 0.04, "hydrostatic_bulk_modulus_GPa": 73.6}, "structure": {"cell": {"a": 4.218, "c": 10.531}, "sites": [["Eu", "2a", 0, 0, 0], ["Cu", "2a", 0, 0, 0.3734], ["Ga", "2a", 0, 0, 0.6017], ["Ga", "4b", 0, 0.5, 0.2536]], "relaxed_in": "r²SCAN", "starting_structure": "a measured one from the Crystallography Open Database"}, "ground_state": {"method": "r²SCAN", "program": "dft", "energy_above_hull_meV_per_atom": 0, "magnetic_order": "antiferromagnetic"}, "notes_on_the_results": {"notes": ["With 2% less and more volume (steps of 0.02 in ln V), and the shape and atoms relaxed, in the same magnetic order, the pressure changes by +1.54 and −1.40 GPa, which is a bulk modulus of 73.6 GPa. Each 1% of volume changes a by 0.37% and c by 0.26%.", "The integral of the spin density's size, which is 1.42 μB per atom, changes by −0.08% when squeezed and by +0.08% when stretched, so d ln m/d ln V is 0.04."]}, "run_times": {"this_property": ["r²SCAN relaxation in a fixed cell, 6 runs (10 atoms, 560 k-points, spin-polarised): from 35 s (2 steps) to 63 s (4 steps) on 16 vCPUs (AMD EPYC), summing to 5.0 min."]}}